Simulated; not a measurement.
{"formula": "Rb2KAu3Bi2", "space_group": "R-3m", "property": "relaxed structure and formation energy", "method": {"name": "r²SCAN+rVV10", "program": "dft"}, "notes": ["A learned potential took the relaxation's first steps, and DFT finished it. No distortion of lower symmetry was looked for, except any that an order of spins or orbitals brings, so the crystal may be unstable against one.", "The values with spin–orbit coupling rest on a further run, with no atom moved. All the others leave it out. In our tests on four compounds of Pb, formation energies lay 0.12 eV per atom below measured enthalpies on average without the coupling, and 0.03 below with it.", "The hull is built from a list of measured and predicted phases of these elements, in the same method. Most of those were relaxed by a learned potential and then loosely by DFT, which in a few left the potential's cell as it was.", "In our tests the cohesive energies of 22 transition metals missed by 0.4 eV per atom on average, and a compound carries its elements' errors in proportion.", "Without spin–orbit coupling, which lowers free atoms of Tl, Pb, Bi and Po, the cohesive energy is too high.", "The formation energy is relative to bcc Rb, bcc K, fcc Au and rhombohedral Bi.", "Our list of phases has no other structure of this formula, so none was compared.", "Without spin–orbit coupling, the gap in r²SCAN+rVV10 of a compound of Pb, Bi or Po can be far wider than the real one, as it is in PbTe and Bi₂Te₃.", "With spin–orbit coupling a gap in r²SCAN+rVV10 is usually too narrow, so it needn't be nearer the real one than the gap without."], "structure": {"cell": {"a": 6.372, "c": 22.131}, "sites": [["Rb", "6c", 0, 0, 0.4219], ["K", "3a", 0, 0, 0], ["Au", "9d", 0.5, 0, 0.5], ["Bi", "6c", 0, 0, 0.2598]], "relaxed_in": "r²SCAN+rVV10", "before_relaxation": {"source": "a calculated one from the Open Quantum Materials Database", "space_group": "R-3m", "cell": {"a": 6.597, "c": 22.513}, "sites": [["Rb", "6c", 0, 0, 0.4211], ["K", "3a", 0, 0, 0], ["Au", "9d", 0.5, 0, 0.5], ["Bi", "6c", 0, 0, 0.2581]]}}, "values": {"formation_energy_eV_per_atom": -0.389, "energy_above_hull_meV_per_atom": 25, "cohesive_energy_eV_per_atom": 2.78, "band_gap_eV": 1.12, "gap_is_direct": false, "least_direct_gap_eV": 1.38, "density_g_per_cm3": 7.8, "volume_Å3_per_atom": 32.43, "magnetic_order": "none", "formation_energy_with_spin_orbit_eV_per_atom": -0.357, "band_gap_with_spin_orbit_eV": 0.94, "least_direct_gap_with_spin_orbit_eV": 1.01, "dimensions_of_bonding": 3, "is_polar": false, "nearest_neighbours_Å": {"Au–Bi": 2.76, "Rb–Rb": 3.46, "K–Bi": 4.02}, "neighbours": {"Rb": "1 Rb at 3.46 Å, 4 Bi (1 at 3.59 and 3 at 3.69 Å), 6 Au at 3.62 Å and 3 K at 4.17 Å", "K": "6 Bi at 4.02 Å, 6 Au at 4.12 Å and 6 Rb at 4.17 Å", "Au": "2 Bi at 2.76 Å (180° apart), 4 Au at 3.19 Å, 4 Rb at 3.62 Å and 2 K at 4.12 Å", "Bi": "3 Au at 2.76 Å, 4 Rb (1 at 3.59 and 3 at 3.69 Å) and 3 K at 4.02 Å"}, "lowest_mixture_of_other_formulas": [{"formula": "Rb3Au3Bi2", "space_group": "R-3m", "share_of_atoms": 0.5, "formation_energy_eV_per_atom": -0.408, "structure_is_by_analogy": true}, {"formula": "RbK2Au3Bi2", "space_group": "R-3m", "share_of_atoms": 0.5, "formation_energy_eV_per_atom": -0.419, "structure_is_from": "OQMD"}], "energy_above_that_mixture_meV_per_atom": 25}, "notes_on_the_results": {"notes": ["No moments survive from a start with parallel spins.", "The band gap is indirect, from a point near k = (0.19, 0.41, 1) to the zone-boundary point k = (0, 0, 1.5). The least direct gap lies at the zone-boundary point k = (0, 0, 1.5). Here k is in the reciprocal axes of the conventional cell."], "on_the_method": {"known_error": "On compounds with a large volume per atom in our tests, it missed measured formation enthalpies by 0.06 eV per atom and volumes by 1.7% on average. Its competing phases and elements may have used any of our builds. Put on one zero, their energies agreed within 0.13 meV per atom in nine of ten, but about one magnetic run in fifty ended in another state."}}, "run_times": {"relaxation_and_ground_state": ["The learned potential PET-MAD, first guess at the structure, which DFT may not use (8 atoms): 9 s on 4 vCPUs (AMD EPYC).", "r²SCAN+rVV10 single point, 3 runs (8 atoms): from 13 s (36 k-points, spin-polarised) to 15 s (196 k-points) on 4 vCPUs (Intel Xeon), summing to 42 s.", "r²SCAN+rVV10 relaxation (8 atoms, 36 k-points, 5 steps): 17 s on 4 vCPUs (Intel Xeon).", "r²SCAN+rVV10 single point with band energies, 2 runs (8 atoms, 36 k-points): 17 s (bands at 35 k-points) and 22 s (bands at 49 k-points) on 4 vCPUs (Intel Xeon).", "r²SCAN+rVV10+SOC single point with band energies, 2 runs (8 atoms, 25 k-points): 5 s (bands at 9 k-points) and 12 s (with a search for the band edges over many further k-points) on 16 vCPUs (Intel Xeon).", "Together these used 12 vCPU-minutes."]}}